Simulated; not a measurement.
{"formula": "MgAg4", "space_group": "C2/m", "property": "electric field gradients and quadrupole couplings", "method": {"name": "r²SCAN", "program": "dft", "known_error": "In our tests on 74 crystals, 83 quadrupole couplings of various elements lay typically 10% from the measured ones, and within 25% four times in five, though small ones can be far off."}, "notes": ["The gradients are for atoms at rest. Vzz is the tensor's principal value of largest size. A coupling is the size of eQVzz/h, for the isotope's tabulated quadrupole moment Q (Stone, IAEA, INDC(NDS)-0833, 2021). A site's number counts its element's sites in the structure's order.", "The remaining notes are on the crystal's structure and ground state.", "Another structure of this formula, one from Alexandria in space group I4/m, lies 27 meV per atom below the crystal."], "caution": "Some of these results are doubtful; see the notes after them.", "values": {"sites": {"Mg": {"Vzz_1e21_V_per_m2": -0.15, "asymmetry": 0.36, "Vzz_axis": "at 34° to its shortest bond (to Ag)", "isotope": "25Mg", "quadrupole_coupling_size_MHz": 0.699, "highest_NQR_line_MHz": 0.205}, "Ag1": {"Vzz_1e21_V_per_m2": 1.82, "asymmetry": 0.04}, "Ag2": {"Vzz_1e21_V_per_m2": -1.65, "asymmetry": 0.87}}}, "structure": {"cell": {"a": 9.645, "b": 3.009, "c": 7.074, "beta": 121.38}, "sites": [["Mg", "2a", 0, 0, 0], ["Ag", "4i", 0.1994, 0, 0.8004], ["Ag", "4i", 0.3993, 0, 0.6002]], "relaxed_in": "r²SCAN", "starting_structure": "a calculated one from the Alexandria database"}, "ground_state": {"method": "r²SCAN", "program": "dft", "energy_above_hull_meV_per_atom": 28, "magnetic_order": "none"}, "notes_on_the_results": {"notes": ["At Ag1 and Ag2, a coarser mesh of k-points may change the gradient by up to a quarter, or by 0.04 × 10²¹ V/m² where it is small.", "Where the asymmetry is near 1, Vzz's sign and axis say little."]}, "run_times": {"this_property": ["r²SCAN single point with electric field gradients, 2 runs (5 atoms): 14 s (4,800 k-points) and 18 s (2,304 k-points) on 16 vCPUs."]}}